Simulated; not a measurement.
{"formula": "La2Zn3Si6", "space_group": "Cmcm", "property": "electric field gradients and quadrupole couplings", "method": {"name": "r²SCAN", "program": "dft", "known_error": "In our tests on 74 crystals, 83 quadrupole couplings of various elements lay typically 10% from the measured ones, and within 25% four times in five, though small ones can be far off."}, "notes": ["The gradients are for atoms at rest. Vzz is the tensor's principal value of largest size. A coupling is the size of eQVzz/h, for the isotope's tabulated quadrupole moment Q (Stone, IAEA, INDC(NDS)-0833, 2021). A site's number counts its element's sites in the structure's order."], "structure": {"cell": {"a": 5.87, "b": 24.631, "c": 5.863}, "sites": [["La", "4c", 0, 0.1071, 0.25], ["La", "4c", 0, 0.3926, 0.25], ["Zn", "4c", 0, 0.6636, 0.25], ["Zn", "8e", 0.2452, 0, 0], ["Si", "4c", 0, 0.5589, 0.25], ["Si", "4c", 0, 0.9381, 0.25], ["Si", "16h", 0.2066, 0.2043, 0.5434]], "relaxed_in": "r²SCAN", "starting_structure": "a guess, made by putting other elements into another crystal's structure, and relaxing or resizing it with learned potentials"}, "values": {"sites": {"La1": {"Vzz_1e21_V_per_m2": 4.32, "asymmetry": 0.47, "Vzz_axis": "along b", "isotope": "139La", "quadrupole_coupling_size_MHz": 21.5, "highest_NQR_line_MHz": 4.51}, "La2": {"Vzz_1e21_V_per_m2": 4.1, "asymmetry": 0.46, "Vzz_axis": "along b", "isotope": "139La", "quadrupole_coupling_size_MHz": 20.4, "highest_NQR_line_MHz": 4.29}, "Zn1": {"Vzz_1e21_V_per_m2": 3.03, "asymmetry": 0.01, "isotope": "67Zn", "quadrupole_coupling_size_MHz": 8.92, "highest_NQR_line_MHz": 2.68}, "Zn2": {"Vzz_1e21_V_per_m2": -2.81, "asymmetry": 0.01, "isotope": "67Zn", "quadrupole_coupling_size_MHz": 8.28, "highest_NQR_line_MHz": 2.48}, "Si1": {"Vzz_1e21_V_per_m2": 1.84, "asymmetry": 0.05}, "Si2": {"Vzz_1e21_V_per_m2": 1.67, "asymmetry": 0.03}, "Si3": {"Vzz_1e21_V_per_m2": -2.27, "asymmetry": 0.17}}}, "ground_state": {"method": "r²SCAN", "program": "dft", "energy_above_hull_meV_per_atom": 46, "magnetic_order": "none"}, "notes_on_the_results": {"notes": ["At Zn1, Zn2, Si1, Si2 and Si3, a coarser mesh of k-points may change the gradient by up to a quarter, or by 0.04 × 10²¹ V/m² where it is small."]}, "run_times": {"this_property": ["r²SCAN single point with electric field gradients, 2 runs (22 atoms): 15 s (200 k-points) and 29 s (448 k-points) on 16 vCPUs (AMD EPYC)."]}}